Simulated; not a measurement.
{"formula": "Ce15B8N25", "space_group": "R-3c", "property": "the gap and the moments in HISS, a hybrid with two range separations", "method": {"name": "a middle-range hybrid, starting from the crystal as relaxed in r²SCAN", "program": "dft", "run_in": "HISS", "in_general": "HISS has exact exchange only at middle range (Lucero et al., 2012). Spin–orbit coupling and zero-point motion are left out. Allowing for those, in our tests it usually beat HSE06 in main-group semiconductors above 1.5 eV (tetrahedral ones mostly within 0.3), copper and silver halides, and wide-gap ionic crystals, though there it stays too narrow. Narrower gaps were too wide, and transition-metal oxides' by up to 3 eV. The DFT code gives the levels and the moments, and our own scripts find the band edges among them.", "caveats": ["The authors of HISS fitted its three parameters partly to the band gaps of a small set of solids, and this crystal may have been among them."]}, "notes": ["The DFT code calculated the crystal as relaxed in r²SCAN, with no atom moved and in its magnetic order, in HISS, which has exact exchange only at middle range, on PBE: at most 36%, where two electrons are 0.8 Å apart, and none where they meet or are far apart."], "structure": {"cell": {"a": 14.226, "c": 20.911}, "sites": [["Ce", "18e", 0.1501, 0, 0.25], ["Ce", "36f", 0.0019, 0.2612, 0.8376], ["Ce", "36f", 0.0182, 0.1605, 0.0705], ["B", "12c", 0, 0, 0.1653], ["B", "36f", 0.0257, 0.4637, 0.6266], ["N", "6b", 0, 0, 0], ["N", "36f", -0.0006, 0.2074, 0.9541], ["N", "36f", 0.0083, 0.4834, 0.4218], ["N", "36f", 0.0191, 0.1096, 0.8328], ["N", "36f", 0.0488, 0.4549, 0.8216]], "relaxed_in": "r²SCAN", "starting_structure": "a measured one from the Crystallography Open Database"}, "values": {"band_gap_by_HISS_in_eV": 1.13, "excess_of_the_least_direct_gap_over_the_band_gap_by_HISS_in_eV": 0.01}, "notes_on_the_results": {"notes": ["Band gap (HISS): 1.13 eV, indirect, from the zone-boundary point k = (0, 0.5, 1) to Γ. Both edges belong to the majority spin. The least direct gap within one spin is 1.14 eV, at Γ. Here k is in the reciprocal axes of the conventional cell.", "Band gap (r²SCAN): none, or under 0.05 eV, as the valence and conduction bands touch or nearly do. The density of states at the Fermi level, averaged over about 0.1 eV, is 0.87 per eV per atom. Its spin polarisation is 100%, in favour of the majority spin. It is a half-metal: the minority spin has a gap of 1.24 eV, with the Fermi level 1.13 eV above the gap's lower edge.", "Moments in HISS: Ce1 0.87 (0.54 before), Ce2 0.03 (0.49 before), Ce3 0.93 (0.61 before) μB, with a net moment of 9.00 μB per formula unit."]}, "run_times": {"this_calculation": ["HISS single point (96 atoms, 4 k-points, spin-polarised): 2.2 h on 32 vCPUs (AMD EPYC).", "HISS single point with band energies (96 atoms, 4 k-points, bands at 3 k-points, spin-polarised): 4.0 h on 32 vCPUs (Intel Xeon).", "Together these used 199 vCPU-hours."]}}